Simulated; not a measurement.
{"series": "Monolayers with Rh on the site of a cation beside a vacancy on the site of an anion", "what_changes": "the host", "about": "These values are gathered from the members' own records, and the series may have further members that aren't given here. A pair of members is compared in the methods that have both. The methods disagree on it if two put it in opposite orders, each by more than any stated margin, and it's otherwise too close to tell if one is within that margin. Signs are counted likewise. A percentage is null where the mean size is within the margin. Agreement between methods doesn't show that they're right.", "quantities": [{"quantity": "the neutral defect's formation energy, with every element from its own phase, in eV", "methods_and_checks": ["Plane-wave DFT, of single defects or pairs in free-standing monolayers, in cells of 72 to 252 sites at Γ, with no spin–orbit coupling. Each charge's lowest shape and spin was searched for, and charged cells are corrected to a lone defect. HSE06, r²SCAN+rVV10 and rev-vdW-DF2 are relaxed on their own lattices. The screened hybrid, whose exact exchange follows the sheet's screening, is a single point on HSE06's structure. X_Y is X on a site of Y, v a vacancy, ad an adatom and i an interstitial. The levels missed their lab check, by about 15% of the gap against 12 that were measured on substrates, and ordered those no better than chance. HSE06's type of doping was right in 24 of 26 cases. No formation energy was checked against a measurement."], "members": [{"member": "Rh_Pt–v_Se in PtSe₂", "note": "Its reservoir is a metal that HSE06 suits poorly. The defect overlaps its images, so this value depends on the cell's size. In r²SCAN+rVV10 it moves by +0.13 eV from Γ to the zone's boundary.", "HSE06": 1.9, "r²SCAN+rVV10": 2.16, "rev-vdW-DF2": 2.02}, {"member": "Rh_Pt–v_S in PtS₂", "note": "Its reservoir is a metal that HSE06 suits poorly.", "HSE06": 1.83, "r²SCAN+rVV10": 2.11, "rev-vdW-DF2": 2.02}, {"member": "Rh_Pd–v_Se in PdSe₂", "note": "Its reservoir is a metal that HSE06 suits poorly. At the charge 0, r²SCAN+rVV10 has another shape or spin than HSE06, and rev-vdW-DF2 starts from that.", "HSE06": 2.88, "r²SCAN+rVV10": 2.83, "rev-vdW-DF2": 2.77}], "agreement": {"margin": 0.1, "all methods": {"on_each_member's_sign": {"agree": 3, "disagree": 0}, "on_each_pair's_order": {"agree": 2, "disagree": 0, "too_close_to_tell": 1}}, "r²SCAN+rVV10 against HSE06": {"on_each_member's_sign": {"agree": 3, "disagree": 0}, "on_each_pair's_order": {"agree": 2, "disagree": 0, "too_close_to_tell": 1}, "mean_difference": 0.163, "mean_absolute_difference_as_percent_of_the_mean_size": 8.9, "mean_absolute_difference_in_changes_between_members_as_percent_of_their_mean_size": 31.4}, "rev-vdW-DF2 against HSE06": {"on_each_member's_sign": {"agree": 3, "disagree": 0}, "on_each_pair's_order": {"agree": 2, "disagree": 0, "too_close_to_tell": 1}, "mean_difference": 0.0667, "mean_absolute_difference_as_percent_of_the_mean_size": 6.4, "mean_absolute_difference_in_changes_between_members_as_percent_of_their_mean_size": 28.6}}}, {"quantity": "the (+1/0) level, in eV above the middle of each method's own gap", "methods_and_checks": ["Plane-wave DFT, of single defects or pairs in free-standing monolayers, in cells of 72 to 252 sites at Γ, with no spin–orbit coupling. Each charge's lowest shape and spin was searched for, and charged cells are corrected to a lone defect. HSE06, r²SCAN+rVV10 and rev-vdW-DF2 are relaxed on their own lattices. The screened hybrid, whose exact exchange follows the sheet's screening, is a single point on HSE06's structure. X_Y is X on a site of Y, v a vacancy, ad an adatom and i an interstitial. The levels missed their lab check, by about 15% of the gap against 12 that were measured on substrates, and ordered those no better than chance. HSE06's type of doping was right in 24 of 26 cases. No formation energy was checked against a measurement."], "members": [{"member": "Rh_Pt–v_Se in PtSe₂", "note": "HSE06's gap is 1.98 eV.", "HSE06": -0.72, "screened hybrid": -0.72, "r²SCAN+rVV10": -0.76, "rev-vdW-DF2": -0.66}, {"member": "Rh_Pt–v_S in PtS₂", "note": "HSE06's gap is 2.69 eV.", "HSE06": -0.88, "screened hybrid": -0.91, "r²SCAN+rVV10": -0.91, "rev-vdW-DF2": -0.83}, {"member": "Rh_Pd–v_Se in PdSe₂", "note": "HSE06's gap is 2.21 eV. At the charge +1, r²SCAN+rVV10 has another shape or spin than HSE06, and rev-vdW-DF2 starts from that. At the charge 0, r²SCAN+rVV10 has another shape or spin than HSE06, and rev-vdW-DF2 starts from that.", "HSE06": -1.21, "screened hybrid": -1.16, "r²SCAN+rVV10": -1.0, "rev-vdW-DF2": -0.85}], "agreement": {"margin": 0.1, "all methods": {"on_each_member's_sign": {"agree": 3, "disagree": 0}, "on_each_pair's_order": {"agree": 2, "disagree": 0, "too_close_to_tell": 1}}, "screened hybrid against HSE06": {"on_each_member's_sign": {"agree": 3, "disagree": 0}, "on_each_pair's_order": {"agree": 3, "disagree": 0}, "mean_difference": 0.00667, "mean_absolute_difference_as_percent_of_the_mean_size": 2.8, "mean_absolute_difference_in_changes_between_members_as_percent_of_their_mean_size": 16.3}, "r²SCAN+rVV10 against HSE06": {"on_each_member's_sign": {"agree": 3, "disagree": 0}, "on_each_pair's_order": {"agree": 2, "disagree": 0, "too_close_to_tell": 1}, "mean_difference": 0.0467, "mean_absolute_difference_as_percent_of_the_mean_size": 10.0, "mean_absolute_difference_in_changes_between_members_as_percent_of_their_mean_size": 51.0}, "rev-vdW-DF2 against HSE06": {"on_each_member's_sign": {"agree": 3, "disagree": 0}, "on_each_pair's_order": {"agree": 2, "disagree": 0, "too_close_to_tell": 1}, "mean_difference": 0.157, "mean_absolute_difference_as_percent_of_the_mean_size": 16.7, "mean_absolute_difference_in_changes_between_members_as_percent_of_their_mean_size": 63.3}}}, {"quantity": "the (0/-1) level, in eV above the middle of each method's own gap", "methods_and_checks": ["Plane-wave DFT, of single defects or pairs in free-standing monolayers, in cells of 72 to 252 sites at Γ, with no spin–orbit coupling. Each charge's lowest shape and spin was searched for, and charged cells are corrected to a lone defect. HSE06, r²SCAN+rVV10 and rev-vdW-DF2 are relaxed on their own lattices. The screened hybrid, whose exact exchange follows the sheet's screening, is a single point on HSE06's structure. X_Y is X on a site of Y, v a vacancy, ad an adatom and i an interstitial. The levels missed their lab check, by about 15% of the gap against 12 that were measured on substrates, and ordered those no better than chance. HSE06's type of doping was right in 24 of 26 cases. No formation energy was checked against a measurement."], "members": [{"member": "Rh_Pt–v_Se in PtSe₂", "note": "HSE06's gap is 1.98 eV.", "HSE06": 0.2, "screened hybrid": 0.23, "r²SCAN+rVV10": 0.18, "rev-vdW-DF2": 0.2}, {"member": "Rh_Pt–v_S in PtS₂", "note": "HSE06's gap is 2.69 eV.", "HSE06": 0.24, "screened hybrid": 0.2, "r²SCAN+rVV10": 0.17, "rev-vdW-DF2": 0.17}, {"member": "Rh_Pd–v_Se in PdSe₂", "note": "HSE06's gap is 2.21 eV. At the charge 0, r²SCAN+rVV10 has another shape or spin than HSE06, and rev-vdW-DF2 starts from that.", "HSE06": 0.4, "screened hybrid": 0.33, "r²SCAN+rVV10": 0.3, "rev-vdW-DF2": 0.23}], "agreement": {"margin": 0.1, "all methods": {"on_each_member's_sign": {"agree": 3, "disagree": 0}, "on_each_pair's_order": {"agree": 0, "disagree": 0, "too_close_to_tell": 3}}, "screened hybrid against HSE06": {"on_each_member's_sign": {"agree": 3, "disagree": 0}, "on_each_pair's_order": {"agree": 1, "disagree": 0, "too_close_to_tell": 2}, "mean_difference": -0.0267, "mean_absolute_difference_as_percent_of_the_mean_size": 16.7, "mean_absolute_difference_in_changes_between_members_as_percent_of_their_mean_size": 50.0}, "r²SCAN+rVV10 against HSE06": {"on_each_member's_sign": {"agree": 3, "disagree": 0}, "on_each_pair's_order": {"agree": 2, "disagree": 0, "too_close_to_tell": 1}, "mean_difference": -0.0633, "mean_absolute_difference_as_percent_of_the_mean_size": 22.6, "mean_absolute_difference_in_changes_between_members_as_percent_of_their_mean_size": 40.0}, "rev-vdW-DF2 against HSE06": {"on_each_member's_sign": {"agree": 3, "disagree": 0}, "on_each_pair's_order": {"agree": 0, "disagree": 0, "too_close_to_tell": 3}, "mean_difference": -0.08, "mean_absolute_difference_as_percent_of_the_mean_size": 28.6, "mean_absolute_difference_in_changes_between_members_as_percent_of_their_mean_size": 85.0}}}]}